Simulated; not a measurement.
{"formula": "SrLaMgZn", "space_group": "F-43m", "property": "orbital make-up of the electronic states", "method": {"name": "r²SCAN, with Löwdin's projections of the states", "program": "our DFT code", "known_error": "In our tests on 61 crystals, our DFT code and VASP agreed within 0.05 eV on a centre and 1 point on a share nine times in ten, but another choice of orbitals often changes a share by 10 to 60% of itself, and typically moves a centre by 0.1 eV, or by 0.3 for an early metal's d and 0.7 for a metal's p."}, "notes": ["Our DFT code projects the states on free atoms' orbitals, made orthogonal by Löwdin's method, and our own script averages over energy, so counts and shares are approximate.", "A shell's centre is the mean energy of the middle 80% of its filled states, over all its element's atoms, and its marks are the means around their 10% and 90% points. Its count includes its share of the bonds, so a formally empty shell has one too.", "In our tests against measurement (in arXiv:1505.05245 and arXiv:2007.11150), r²SCAN put the d states of Zn and Cd 1.6 to 3.2 eV too high.", "Energies are from the Fermi level, and states are counted down to −12 eV, or −17 for La 5d and Zn 3d. A shell may have gaps between its marks, so its centre is a mean and needn't be a level. Weight in a distant band can pull a mark far out, and the centre too.", "Densities of states are of both spins, and are converged to about 5%, except beside narrow peaks and in dips. Those at the Fermi level are averaged over about 0.1 eV, so beside a steep edge they take in its tail.", "The rest of the states lies in shells that aren't named, such as most elements' outer s, or in no orbital, as between the atoms. Most metals' empty p shells aren't projected on, so their neighbours' counts and shares take in part of that weight.", "The empty d shell of Sr is projected on for the shares, and not for the counts.", "The d shells of Sr and La are wide enough to take in part of the neighbours' states, so their weight in the filled states and at the Fermi level can be too high.", "The f shell of La is empty in the free atom, so its count is mixed in from other states, and its weight in the filled states and at the Fermi level depends much on the projection."], "values": {"filled_shells": {"La 5d": {"electrons_per_atom": 3.0, "centre_eV": -1.23, "lower_mark_eV": -3.3, "upper_mark_eV": -0.2}, "La 4f": {"electrons_per_atom": 0.1, "centre_eV": -0.57, "lower_mark_eV": -2.2, "upper_mark_eV": -0.1}, "Zn 3d": {"electrons_per_atom": 10.0, "centre_eV": -7.0, "lower_mark_eV": -7.0, "upper_mark_eV": -7.0}}, "states_at_the_fermi_level_per_eV_per_atom": 0.72, "mean_states_per_eV_per_atom_in_ranges_from_the_fermi_level": {"−1.5 to 0 eV": 0.75, "−0.3 to 0 eV": 0.74, "0 to 0.3 eV": 0.8, "0 to 1.5 eV": 0.91}, "shares_at_the_fermi_level_percent": {"La 5d": 42, "Sr 4d": 21, "La 4f": 5, "the rest": 32}, "states_at_the_fermi_level_per_eV_per_atom_of_its_element": {"Sr 4d": 0.6, "La 5d": 1.21, "La 4f": 0.15, "Zn 3d": 0.007}}, "structure": {"cell": {"a": 7.879}, "sites": [["Sr", "4a", 0, 0, 0], ["La", "4b", 0.5, 0.5, 0.5], ["Mg", "4c", 0.25, 0.25, 0.25], ["Zn", "4d", 0.75, 0.75, 0.75]], "relaxed_in": "r²SCAN", "starting_structure": "a calculated one from the Alexandria database"}, "ground_state": {"method": "r²SCAN", "program": "our DFT code", "energy_above_hull_meV_per_atom": 107, "magnetic_order": "none"}, "notes_on_the_results": {"notes": ["Within 1.5 eV of the Fermi level the density of states, per eV and atom and averaged over about 0.1 eV, is highest (2.99) at the upper end of that range. Within 1.5 eV of the Fermi level it is lowest (0.27) at the lower end of that range."]}, "run_times": {"this_property": ["Our DFT code, r²SCAN single point with density of states, 2 runs (4 atoms, 8×8×8 k-mesh, 15×15×15 k-mesh for the density of states): 36 to 37 s each on 4 vCPUs (Intel Xeon).", "Of these, the runs added for the analysis of the shells (methods run: r²SCAN) used 2.4 vCPU-minutes.", "Of these, the runs added for the analysis of the Fermi level (methods run: r²SCAN) used 2.5 vCPU-minutes.", "A calculation may also rest on runs that weren't added for it."]}}